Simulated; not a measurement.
{"formula": "Cs3KMn2Cl8", "space_group": "P-3m1", "property": "magnetic ordering temperature, exchange couplings and magnons", "method": {"name": "r²SCAN+U+rVV10 (U = 1.7 eV on Mn) fit to collinear orders' energies, with a classical Monte Carlo", "program": "The DFT code and UppASD 6.0.2", "known_error": "On oxides and fluorides with a U it was mostly too low, and came within a quarter of the measured ordering temperature for 7 of 9 in our first test but only 1 of 11 in a second, where it gave 0.1 to 2 times the measured one, and it was far too high for a ferromagnetic iodide."}, "notes": ["These values belong to the calculated collinear order, which may well not be the real one, and another order would have others.", "The couplings are from the energies of collinear orders, with the relaxed crystal held. 11 runs were made, in cells of up to 28 atoms. The k-meshes have 9 to 18 points.", "The model leaves out anisotropy, which can hold a collinear order against a small gain.", "The Curie–Weiss temperature is much rougher than an ordering temperature, and can have the wrong sign where couplings compete.", "A coupling's neighbours are the number of such pairs that an atom of its first site has, on average.", "With the same couplings, quantum spins S would have mean-field and Curie–Weiss temperatures (S + 1)/S times as large as these classical ones.", "With a U the couplings and magnons may still be too strong. Classical spins order too low, which can hide that in the temperature.", "The remaining notes are on the crystal's structure and ground state.", "In our tests on five chlorides and bromides, the gap in r²SCAN with a U was up to 1.5 eV too narrow.", "r²SCAN+U+rVV10 can choose the wrong magnetic order, or give one to a crystal that really has none."], "caution": "Some of these results are doubtful; see the notes after them.", "structure": {"cell": {"a": 7.47, "c": 9.747}, "sites": [["Cs", "1a", 0, 0, 0], ["Cs", "2d", "1/3", "2/3", 0.3821], ["K", "1b", 0, 0, 0.5], ["Mn", "2d", "1/3", "2/3", 0.8093], ["Cl", "2d", "1/3", "2/3", 0.0458], ["Cl", "6i", 0.1698, 0.8302, 0.6998]], "relaxed_in": "r²SCAN+U+rVV10 (U = 1.7 eV on Mn)", "starting_structure": "a calculated one from the Alexandria database"}, "values": {"neel_temperature_K": null, "mean_field_temperature_K": null, "curie_weiss_temperature_K": -3.1, "model_keeps_the_order": false, "magnon_bandwidth_meV": null, "mean_spins_with_what_they_induce_μB": {"Mn": 5.0}, "chief_couplings": [{"pair": "Mn–Mn", "distance_Å": 5.69, "neighbours": 3, "spins": "opposed", "J_meV": -0.07}, {"pair": "Mn–Mn", "distance_Å": 7.41, "neighbours": 3, "spins": "opposed", "J_meV": -0.06}, {"pair": "Mn–Mn", "distance_Å": 7.47, "neighbours": 6, "spins": "parallel", "J_meV": -0.07}]}, "ground_state": {"method": "r²SCAN+U+rVV10", "program": "dft", "energy_above_hull_meV_per_atom": 66, "magnetic_order": "antiferromagnetic", "kind_of_order_is_decided_in_this_method": false}, "notes_on_the_results": {"notes": ["They are fitted to E = −Σ J e·e over pairs of unit vectors, so a positive J favours parallel spins. There are 4 couplings, out to 9.4 Å, which take in those of longer bonds. Of the couplings, 1 is too small to tell from none, and taken as none. The fit misses the energies by 0.02 meV per spin, where those energies span 0.51 meV per spin. So large a misfit could hide weak couplings that matter, so the results are rough. One of the orders lies 0.12 meV per spin below the calculated order.", "All of one atom's couplings add up to: Mn −0.03 meV. In such a sum each counts as positive where it favours this order. In the model, parallel spins lie 0.38 meV per spin above this order, with the structure held.", "Cooled in UppASD, the model ends in a spiral or canted state, 0.15 meV per spin below this order. In that state the Mn–Mn pairs at 5.69 Å that are opposed in this order have a mean cosine of −0.32, and the Mn–Mn pairs at 7.47 Å that are parallel in this order have a mean cosine of −0.35.", "In a classical Monte Carlo (UppASD) the cooled state orders at 0.33 K, against 1.0 K in mean field. Since that state isn't the collinear order that was calculated, neither of its temperatures is given as a value. Many other orders have almost the same energy, and the order in which the simulated sample began may only be frozen in, so the Monte Carlo's figure is an upper bound.", "The remaining notes are on the crystal's structure and ground state.", "The magnetic order is undecided, since the lowest states are too close to rank with confidence.", "The gap depends on the order: in r²SCAN+U+rVV10 and on the same k-points, another state, with a net moment of 10.0 μB per formula unit, has a gap that is 0.06 eV narrower."]}, "run_times": {"this_property": ["r²SCAN+U+rVV10 single point, 5 runs (spin-polarised): from 37 s (14 atoms, 18 k-points) to 61 s (28 atoms, 9 k-points) on 4 vCPUs (Intel Xeon), summing to 4.2 min.", "r²SCAN+U+rVV10 single point, 6 runs (28 atoms, 12 k-points, spin-polarised): 7 to 16 s each on 16 vCPUs, summing to 65 s.", "UppASD, classical Heisenberg Monte Carlo temperature scan with the model's ground state (2 spins and 12 couplings per cell, supercells of some thousands of spins): 81 s on 16 vCPUs (Intel Xeon).", "Together these used 56 vCPU-minutes."]}}